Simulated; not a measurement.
{"formula": "Zr2IrPt", "space_group": "Amm2", "property": "orbital make-up of the electronic states", "method": {"name": "r²SCAN, with Löwdin's projections of the states", "program": "our DFT code", "known_error": "In our tests on 61 crystals, our DFT code and VASP agreed within 0.05 eV on a centre and 1 point on a share nine times in ten, but another choice of orbitals often changes a share by 10 to 60% of itself, and typically moves a centre by 0.1 eV, or by 0.3 for an early metal's d and 0.7 for a metal's p."}, "notes": ["Our DFT code projects the states on free atoms' orbitals, made orthogonal by Löwdin's method, and our own script averages over energy, so counts and shares are approximate.", "A shell's centre is the mean energy of the middle 80% of its filled states, over all its element's atoms, and its marks are the means around their 10% and 90% points. Its count includes its share of the bonds, so a formally empty shell has one too.", "Energies are from the Fermi level, and states are counted down to −12 eV, or −17 for Zr 4d. A shell may have gaps between its marks, so its centre is a mean and needn't be a level. Weight in a distant band can pull a mark far out, and the centre too.", "Densities of states are of both spins, and are converged to about 5%, except beside narrow peaks and in dips. Those at the Fermi level are averaged over about 0.1 eV, so beside a steep edge they take in its tail.", "The rest of the states lies in shells that aren't named, such as most elements' outer s, or in no orbital, as between the atoms. Most metals' empty p shells aren't projected on, so their neighbours' counts and shares take in part of that weight.", "These states are calculated without spin–orbit coupling, which would split Ir 5d and Pt 5d."], "structure": {"cell": {"a": 4.315, "b": 3.372, "c": 10.308}, "sites": [["Zr", "2a", 0, 0, 0], ["Zr", "2b", 0.5, 0, 0.2847], ["Ir", "2a", 0, 0, 0.7381], ["Pt", "2b", 0.5, 0, 0.5532]], "relaxed_in": "r²SCAN", "starting_structure": "a calculated one from the Alexandria database"}, "values": {"filled_shells": {"Zr 4d": {"electrons_per_atom": 2.9, "centre_eV": -2.69, "lower_mark_eV": -5.2, "upper_mark_eV": -0.3}, "Ir 5d": {"electrons_per_atom": 8.0, "centre_eV": -2.91, "lower_mark_eV": -4.7, "upper_mark_eV": -1.6}, "Pt 5d": {"electrons_per_atom": 8.9, "centre_eV": -3.98, "lower_mark_eV": -5.1, "upper_mark_eV": -2.1}}, "states_at_the_fermi_level_per_eV_per_atom": 0.74, "mean_states_per_eV_per_atom_in_ranges_from_the_fermi_level": {"−1.5 to 0 eV": 0.56, "−0.3 to 0 eV": 0.78, "0 to 0.3 eV": 0.57, "0 to 1.5 eV": 0.63}, "shares_at_the_fermi_level_percent": {"Zr 4d": 62, "Ir 5d": 11, "Pt 5d": 5, "the rest": 21}, "states_at_the_fermi_level_per_eV_per_atom_of_its_element": {"Zr 4d": 0.92, "Ir 5d": 0.33, "Pt 5d": 0.16}}, "ground_state": {"method": "r²SCAN", "program": "our DFT code", "energy_above_hull_meV_per_atom": 11, "magnetic_order": "none"}, "notes_on_the_results": {"notes": ["Within 1.5 eV of the Fermi level the density of states, per eV and atom and averaged over about 0.1 eV, is highest (1.17) at +1.30 eV. Within 1.5 eV of the Fermi level it is lowest (0.26) at −1.15 eV."]}, "run_times": {"this_property": ["Our DFT code, r²SCAN single point with density of states (4 atoms, 968 k-points, 6,000-point k-mesh for the density of states): 19 s on 16 vCPUs (AMD EPYC)."]}}